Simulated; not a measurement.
{"formula": "CuScHfS4", "space_group": "Imma", "property": "point defect", "of": {"defect": "Zr on Sc's site"}, "method": {"name": "r²SCAN supercell at one k-point, searched from several starting structures in PBEsol, corrected for its size, and set against HSE06's band edges", "program": "VASP 6.6.1, with our DFT code for the band edges and the permittivity, and pydefect 0.10.1 for the correction"}, "notes": ["Only the nearest neighbours are listed, so longer bonds may be left out.", "The remaining notes are on the crystal's structure and ground state.", "r²SCAN puts Cu's and Ag's filled d levels too high, so such a compound's gap is typically 0.6 to 1.1 eV too narrow, and can close."], "caution": "Some of these results are doubtful; see the notes after them.", "structure": {"cell": {"a": 7.343, "b": 7.343, "c": 10.401}, "sites": [["Cu", "4e", 0, 0.25, 0.6202], ["Sc", "4a", 0, 0, 0], ["Hf", "4c", 0.25, 0.25, 0.25], ["S", "8h", 0, 0.0076, 0.2493], ["S", "8i", 0.2442, 0.25, 0.0066]], "relaxed_in": "r²SCAN", "starting_structure": "a calculated one from the Alexandria database"}, "values": {"host_band_gap_eV": 0.9, "stable_charges": [1, 0], "further_charges_may_be_stable": true, "transition_levels": [{"charges": "+1/0", "above_valence_band_eV": 0.89, "below_conduction_band_eV": 0.01, "kind": "shallow donor"}], "formation_energy_with_fermi_level_at_valence_band_top_eV": {"+1": -1.04, "0": -0.15}, "formation_energy_with_fermi_level_in_mid_gap_eV": -0.59, "growth_for_these_energies": {"favours_the_defect": "most", "chemical_potentials_from_elements_at_0_K_eV": {"Zr": -3.76, "Sc": -4.52}, "in_equilibrium_with": ["elemental Cu", "solid HfS₂ from the Materials Project", "solid CuZr₂S₄ from the Materials Project"]}}, "ground_state": {"method": "r²SCAN", "program": "our DFT code", "energy_above_hull_meV_per_atom": 0, "magnetic_order": "none"}, "notes_on_the_results": {"notes": ["Its formation energy is below zero at every Fermi level, so either the crystal takes up this defect in bulk, or a competing phase that would limit it isn't listed.", "Charges from +1 to −1 were calculated, in a supercell of 56 atoms whose images lie 10.4 Å apart. There, at one mean-value k-point, away from Γ, VASP relaxed ten defect structures with PBEsol, and then, with r²SCAN, the best at each charge that the defect held. A relaxation stops, often at its first step in the second functional, once it is predicted to gain under 4 meV more in the first or 8 meV in the second, and that gain is counted. One that runs out of steps may have up to 50 meV left. The size correction (after Kumagai and Oba) uses a static permittivity of 18 to 27 by axis, from our DFT code's perturbation theory with r²SCAN. That functional gives this crystal a direct gap of only 0.18 eV, so the permittivity is a rough one, from a coarse k-mesh that avoids the points of high symmetry.", "Aligned by the mean electrostatic potential, HSE06's valence-band top lies 0.51 eV below r²SCAN's, and its conduction-band bottom 0.19 eV above r²SCAN's, whose gap is 0.20 eV with the supercell's settings. These values leave out spin–orbit coupling, which hardly changes the ground state's gap. Unless it is said below, a deep level stays put while those edges move, so its depth changes by that edge's shift.", "The level (+1/0) is shallow: no deeper state of its electron was found by a search that began in PBEsol, and a hydrogen-like model with a calculated band mass of 0.22 free-electron masses binds it by under 0.01 eV.", "At a charge of +1, it has 6 S at 2.56 to 2.58 Å, where Sc had 6 S at 2.57 to 2.59 Å.", "Where Zr has a partly filled d or f shell, its levels are less sure, since r²SCAN misplaces such a shell. At a charge of −1 the extra electrons spread widely from each of the search's usual starting structures that settled in PBEsol, whose conduction band lies too low. So four distorted starting structures were relaxed again at a k-point where that band lies 0.60 eV higher. None gave a settled structure with those electrons localised in the gap. A DX centre isn't ruled out."], "on_the_method": {"known_error": "Twenty donors' levels were 0.15 eV from measured ones on average, but the seven deeper than 0.1 eV were 0.4 off and the worst 1.4; formation energies were 0.5 eV off for Schottky and Frenkel pairs, nearly all in halides, and a like calculation of neutral oxygen vacancies was 0.8 eV off."}}, "run_times": {"this_property": ["Our DFT code, r²SCAN single point (14 atoms, 3×3×3 k-mesh): 8 s on 4 vCPUs (Intel Xeon).", "Our DFT code, HSE06 single point, 2 runs (14 atoms, 4×4×4 k-mesh): 56 to 70 s each on 16 vCPUs (Intel Xeon).", "Our DFT code, HSE06 single point with band energies (14 atoms, 4×4×4 k-mesh, bands at 4 k-points): 2.4 min on 16 vCPUs (Intel Xeon).", "Our DFT code, r²SCAN single point with band energies (14 atoms, 4×4×4 k-mesh, bands at 4 k-points): 14 s on 4 vCPUs (Intel Xeon).", "Our DFT code, r²SCAN DFPT permittivity and Born charges with their ground state (14 atoms, 3×3×3 k-mesh): 2.5 min on 16 vCPUs (Intel Xeon).", "Our DFT code, r²SCAN DFPT Γ-point phonons with their ground state (14 atoms, 3×3×3 k-mesh): 11 min on 16 vCPUs (Intel Xeon).", "pydefect, finite-size charge corrections, 9 runs: 1 to 2 s each on 4 vCPUs (AMD EPYC), summing to 15 s.", "Its runs, timed or not, include those on the perfect crystal, and any on an element, but not those behind its hull of competing phases."]}}